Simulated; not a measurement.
{"formula": "Nb2VFe3", "space_group": "P6_3/mmc", "property": "altermagnetism and spin splitting", "method": {"name": "r²SCAN", "program": "dft", "known_error": "Its classing of a given order agreed with a second analysis for all 137 antiferromagnets in our tests, so it is as sure as the calculated order and structure."}, "notes": ["The remaining notes are on the crystal's structure and ground state.", "r²SCAN can give a metal moments that are too large, or that the real one lacks, and can choose the wrong order."], "values": {"is_altermagnet": false, "largest_spin_moment_within_a_sphere_μB": 2.41, "best_other_order_less_best_altermagnet_meV_per_magnetic_atom": -263}, "structure": {"cell": {"a": 4.881, "c": 8.089}, "sites": [["Nb", "4f", "1/3", "2/3", 0.0611], ["V", "2a", 0, 0, 0], ["Fe", "6h", 0.8311, 0.6622, 0.25]], "relaxed_in": "r²SCAN", "starting_structure": "a calculated one from the Open Quantum Materials Database"}, "ground_state": {"method": "r²SCAN", "program": "dft", "energy_above_hull_meV_per_atom": 0, "magnetic_order": "antiferromagnetic"}, "notes_on_the_results": {"notes": ["In the calculated order, spins are parallel out to 4.23 Å, and opposed in all of the Fe–Fe pairs at 4.29 Å and in none at 4.88 Å. The real crystal's pattern can be another.", "It isn't an altermagnet, since an inversion takes one spin's atoms to the other's, which makes the two spins' bands the same at every k-point. Of the orders that were searched, the best altermagnet lies 263 meV per Fe higher. That compares the best order of each sort on the structure and k-points of the search's rougher runs, and so leaves out what each gains by relaxing."]}}